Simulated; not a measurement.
{"formula": "EuRu(PO4)2", "space_group": "C2/m", "property": "electric field gradients and quadrupole couplings", "method": {"name": "r²SCAN", "program": "dft", "known_error": "In our tests on 74 crystals, none a known magnet or with a U, 83 quadrupole couplings lay typically 10% from the measured ones, but small ones can be far off, and in four salts with nearly degenerate d orbitals Fe's Mössbauer splittings were mostly 1.6 to 3 times too large."}, "notes": ["The gradients are for atoms at rest. Vzz is the tensor's principal value of largest size. A coupling is the size of eQVzz/h, for the isotope's tabulated quadrupole moment Q (Stone, IAEA, INDC(NDS)-0833, 2021). A site's number counts its element's sites in the structure's order.", "Spin–orbit coupling is left out, which can move the gradients at and beside Eu. In our tests it moved some heavy elements' by next to nothing, and Bi's in Bi₂Se₃ by over half.", "The gradients are those of the magnetic state, whose order, uneven filling of the orbitals or slight distortion can give a site a gradient or an asymmetry that the structure's symmetry forbids. Where it makes a site's atoms differ, the largest is given. An NQR line leaves out the hyperfine field of that order, which would split it.", "The remaining notes are on the crystal's structure and ground state.", "r²SCAN can make the volume of a compound of divalent Eu 5% too small. It also binds trivalent Eu too weakly, by about 0.6 eV for each Eu atom beyond its usual error, in our test against measurement.", "r²SCAN can give a metal moments that are too large, or that the real one lacks, and can choose the wrong order."], "caution": "Some of these results are doubtful; see the notes after them.", "values": {"sites": {"Eu": {"Vzz_1e21_V_per_m2": null}, "Ru": {"Vzz_1e21_V_per_m2": -13.6, "asymmetry": 0.07, "isotope": "101Ru", "quadrupole_coupling_size_MHz": 152, "highest_NQR_line_MHz": 45.5}, "P": {"Vzz_1e21_V_per_m2": -1.89, "asymmetry": 0.01}, "O1": {"Vzz_1e21_V_per_m2": 10.6, "asymmetry": 0.32, "Vzz_axis": "at 16° to its shortest bond (to P)", "isotope": "17O", "quadrupole_coupling_size_MHz": 6.54, "highest_NQR_line_MHz": 1.92}, "O2": {"Vzz_1e21_V_per_m2": 7.72, "asymmetry": 0.22, "Vzz_axis": "towards a neighbouring P", "isotope": "17O", "quadrupole_coupling_size_MHz": 4.78, "highest_NQR_line_MHz": 1.42}, "O3": {"Vzz_1e21_V_per_m2": 9.81, "asymmetry": 0.51, "Vzz_axis": "at 18° to its shortest bond (to P)", "isotope": "17O", "quadrupole_coupling_size_MHz": 6.07, "highest_NQR_line_MHz": 1.74}}}, "structure": {"cell": {"a": 7.911, "b": 5.251, "c": 7.205, "beta": 93.65}, "sites": [["Eu", "2a", 0, 0, 0], ["Ru", "2c", 0, 0, 0.5], ["P", "4i", 0.3686, 0, 0.7196], ["O", "4i", 0.2456, 0, 0.5473], ["O", "4i", 0.2956, 0, 0.9093], ["O", "8j", 0.0195, 0.2564, 0.2893]], "relaxed_in": "r²SCAN", "starting_structure": "a calculated one from the Open Quantum Materials Database"}, "ground_state": {"method": "r²SCAN", "program": "dft", "energy_above_hull_meV_per_atom": 12, "magnetic_order": "antiferromagnetic", "kind_of_order_is_decided_in_this_method": false}, "notes_on_the_results": {"notes": ["In 10²¹ V/m², Vzz comes out as −21.5 (asymmetry 0.50) at Eu. That isn't given as a value, since the f shell isn't half full, and this calculation can't be relied on for which of its orbitals are filled.", "By Löwdin's projections, O1's p orbital along the axis of Vzz holds 1.51 electrons, and the two across it 1.76 each on average; O2's p orbital along the axis of Vzz holds 1.56 electrons, and the two across it 1.75 each on average; O3's p orbital along the axis of Vzz holds 1.52 electrons, and the two across it 1.76 each on average. These counts move charge from anions to cations, so they compare only between sites with like neighbours, and to about 0.03 electron. In our tests such counts followed large changes of a gradient, but not always those of about 10%.", "At Ru and P, a coarser mesh of k-points may change the gradient by up to a quarter, or by 0.04 × 10²¹ V/m² where it is small.", "The remaining notes are on the crystal's structure and ground state.", "Its Eu has a moment of about 6 μB, which marks it as trivalent, or nearly so. The real trivalent ion has no moment in its ground state, since its orbital moment, which is left out here, cancels its spin. r²SCAN also puts its one empty majority-spin 4f level at or just above the Fermi level, which closes any real gap or makes it far too narrow.", "The magnetic order is undecided, since the lowest states are too close to rank with confidence.", "The ground state's Fermi level lies about 0.1 eV below a gap of about 0.3 eV, with 2 holes between them for every 24 atoms. r²SCAN puts europium's filled 4f states too high, which often closes a gap. In that functional the crystal's electrons nearly fill whole bands, so the real one may well be a semiconductor.", "The ground state leaves out spin–orbit coupling, which is strong on Ru, and can change or remove the moments, and with them the order and any gap."]}, "run_times": {"this_property": ["r²SCAN single point with electric field gradients, 2 runs (24 atoms, spin-polarised): 2.7 min (363 k-points) and 6.4 min (648 k-points) on 16 vCPUs (Intel Xeon).", "r²SCAN single point (24 atoms, 363 k-points, spin-polarised): 3.8 min on 16 vCPUs (Intel Xeon).", "Together these used 3.4 vCPU-hours."]}}